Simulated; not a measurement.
{"formula": "Ag4SiO4", "space_group": "P4_2/n", "property": "point defect", "of": {"defect": "As on Si's site"}, "method": {"name": "HSE06 supercell at one k-point, with the atoms held where r²SCAN left them after a search in PBEsol, and corrected for its size", "program": "VASP 6.6.1, with our DFT code for the band gap and the permittivities, and pydefect 0.10.1 for the correction", "known_error": "Twenty donors' levels were 0.13 eV from measured ones on average, but the eight deeper than 0.1 eV were 0.3 off and the worst 1.2."}, "notes": ["Charges from +1 to −1 were calculated, in a supercell of 72 atoms whose images lie 10.5 Å apart. There, at one mean-value k-point, away from Γ, VASP relaxed eight defect structures with PBEsol, and then, with r²SCAN, the best at each charge that the defect held. A relaxation stops, often at its first step in the second functional, once it is predicted to gain under 4 meV more in the first or 8 meV in the second, and that gain is counted. One that runs out of steps may have up to 50 meV left. The size correction (after Kumagai and Oba) uses a static permittivity of 8.6 to 9.1 by axis.", "Only the nearest neighbours are listed, so longer bonds may be left out.", "The remaining notes are on the crystal's structure and ground state.", "r²SCAN puts Cu's and Ag's filled d levels too high, so such a compound's gap is typically 0.8 to 1.5 eV too narrow, and can close."], "caution": "Some of these results are doubtful; see the notes after them.", "structure": {"origin_choice": 2, "cell": {"a": 7.415, "c": 4.758}, "sites": [["Ag", "8g", 0.0733, 0.6389, 0.208], ["Si", "2a", 0.25, 0.25, 0.25], ["O", "8g", 0.0794, 0.1871, 0.0549]], "relaxed_in": "r²SCAN", "starting_structure": "a measured one from the Crystallography Open Database"}, "values": {"host_band_gap_eV": 1.85, "stable_charges": [1, 0], "transition_levels": [{"charges": "+1/0", "above_valence_band_eV": null, "below_conduction_band_eV": null}]}, "ground_state": {"method": "r²SCAN", "program": "our DFT code", "energy_above_hull_meV_per_atom": 0, "magnetic_order": "none"}, "notes_on_the_results": {"notes": ["VASP then ran HSE06 on three of the defect's structures and on the perfect cell, with the atoms held. Those are the states that were stable in r²SCAN or might become so, and the hybrid hasn't tested any other charge. The valence-band top is the perfect cell's highest level, moved by r²SCAN's step from its k-point to the true top, and the gap of 1.8 eV is HSE06's by our DFT code.", "A carrier is widely spread in the hybrid. In so small a cell its exchange with itself and the size correction then make its level too deep, so that isn't settled.", "As the Fermi level rises through the gap, the defect's charge goes from +1 to 0. (+1/0) isn't settled, and came out 1.69 eV above the valence-band top and 0.16 eV below the conduction-band bottom. No negative state was found to be stable in the gap.", "Counting from the valence-band top, the study from r²SCAN's energies, in the same gap, has (+1/0) shallow, about 0.14 eV from the conduction-band bottom by a hydrogen-like model.", "At a charge of +1, it has 4 O at 1.70 Å, where Si had 4 O at 1.64 Å. At a charge of 0, with one unpaired electron, it has 4 O at 1.72 Å, where Si had 4 O at 1.64 Å.", "At a charge of 0 a carrier has a wide orbital, which in so small a cell gains up to 0.13 eV too much by exchange with itself, so it may be bound that much less."]}, "run_times": {"this_property": ["Our DFT code, r²SCAN single point (18 atoms, 45 k-points): 9 s on 4 vCPUs (AMD EPYC).", "Our DFT code, HSE06 single point with band energies (18 atoms, 54 k-points, bands at 2 k-points): 82 s on 16 vCPUs (AMD EPYC).", "Our DFT code, r²SCAN single point with band energies (18 atoms, 64 k-points, bands at 4 k-points): 10 s on 4 vCPUs (AMD EPYC).", "Our DFT code, r²SCAN DFPT Γ-point phonons, permittivity and Born charges with their ground state (18 atoms, 90 k-points, further k-points of its own for the field's response): 4.6 min on 4 vCPUs (Intel Xeon 6975P-C).", "pydefect, finite-size charge corrections, 9 runs: 2 to 3 s each on 4 vCPUs (AMD EPYC), summing to 23 s.", "Its runs, timed or not, include those on the perfect crystal, and the semilocal search for the defect's structures."]}}